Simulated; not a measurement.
{"material": "amorphous Hf₀.₆Zr₀.₄O₂ on Ge", "family": "amorphous insulators on silicon, germanium and other cubic channels", "design": {"channel": "Ge", "host": "Hf", "guest": "Zr", "share": 0.4, "nitrogen": 0}, "what": "one periodic stack of amorphous Hf₀.₆Zr₀.₄O₂ and Ge(001), with two interfaces", "formula": "Hf24Zr16Ge88O96", "method": "A stack is periodic, with two abrupt interfaces on Ge(001), and has no native oxide, interlayer, hydrogen or fixed charge. The insulator has just enough extra anions to take the electrons of the faces' cut bonds. The insulator was melted and quenched between the faces by the learned potential PET-MAD, with every mass set to 25 u, under restraints that keep the channel whole, its back bonds free of anions, the anions apart and the film unpolarised. Then r²SCAN relaxed it for up to about eight steps at one k-point, with the channel's inner planes held, and lined up the two sides by the potentials at their atoms. The insulator's edges are medians over 6 cells of the glass alone, which PET-MAD quenched and r²SCAN relaxed. They are from PBE0 with 1/ε∞ of exact exchange, in one snapshot of PET-MAD's zero-point and 300 K vibrations. The channel's edges are HSE06's at r²SCAN's lattice, with the valence edge raised as spin–orbit coupling raises r²SCAN's. The code is our DFT code, but for the channel's lattice and spin–orbit shift and the glass's ε∞, which are VASP's.", "check_against_measurements": {"summary": "This method failed its check, against internal photoemission from one group on 12 channels and photoemission from seven groups on silicon. Between channels, a change in the insulator's conduction edge over the channel's valence edge was 0.68 eV off (root mean square), where 0.5 was allowed and predicting no change gives 0.70. A change of insulator was 0.69 eV off for electrons, against 0.64, and 0.87 for holes, against 0.92. Without silica, both were about twice as far off as predicting no change. Against internal photoemission, the conduction edges of insulators other than silica lay 0.5 eV too low on silicon, on average, and 0.5 eV too high on germanium. Barriers for holes were 0.7 eV too high on average, and Al₂O₃'s and HfO₂'s on silicon 0.9 to 2.3 eV too high. Nine of the alloy channels weren't compared, SiGe among them. The channel's gap, which the barrier for electrons subtracts, is unchecked, as are the density, the permittivity and the bonds.", "properties": {}}, "caveats": ["The potential feels no long-range field, and it sets where the ions near the interface end up, and so the interface's dipole. Melting eight pairs again in r²SCAN moved their mean barriers by up to 0.7 eV, and the standard errors leave that out.", "A stack has a gap if r²SCAN gives it over 0.3 eV at its one k-point. The others are averaged in, and the mean is unsound if they are the majority.", "By our own rule, a cell is partly crystallised if its cations' strongest Bragg peak is over half a perfect crystal's. Glassy ones have 0.15 to 0.4 of it, and some lie between.", "The hybrid's gaps of these glasses can miss those of real films by about 2 eV either way. Silica's is 9.9 eV against a measured 8.9 (Afanas'ev and Stesmans, 2000)."], "against_photoemission": "This very pair wasn't compared. In the check's HfO₂ on Ge, the insulator's conduction edge over the channel's valence edge is 0.52 eV above one group's measured value, and the barrier for holes is within 0.1 eV of what follows from that group's gap of the insulator. This design may miss by another amount.", "this_stack": {"electron_barrier_ev": 2.297, "hole_barrier_ev": 2.882, "r2scan_gap_at_one_k_point_ev": 0.611}, "mean_of_all_stacks": {"electron_barrier_ev": 2.346, "hole_barrier_ev": 2.833, "percent_with_a_gap": 100.0}, "partly_crystallised": false, "strongest_bragg_peak_of_the_cations": 0.247, "mean_atom_of_the_channel_faces": {"bonds_to_insulator_anions": 2.188, "bonds_to_insulator_cations": 0.0, "bonds_along_the_face": 0.0, "share_with_under_four_bonds": 0.0}, "largest_force_left_ev_angstrom": 0.06, "quench_ps": 13.8, "structure_from_learned_potential": {"lattice_angstrom": [[11.361, 0.0, 0.0], [0.0, 11.361, 0.0], [0.0, 0.0, 30.907]], "sites_fractional": [["Ge", 0.0014, 0.0234, 0.4583], ["Ge", 0.2154, 0.2205, 0.4592], ["Ge", 0.961, 0.4722, 0.4636], ["Ge", 0.2622, 0.783, 0.4614], ["Ge", 0.4815, 0.9866, 0.458], ["Ge", 0.7418, 0.2696, 0.4674], ["Ge", 0.5019, 0.5114, 0.4595], ["Ge", 0.7106, 0.7201, 0.4633], ["Ge", 0.1125, 0.3719, 0.4163], ["Ge", 0.3662, 0.1246, 0.4133], ["Ge", 0.12, 0.8855, 0.4142], ["Ge", 0.3678, 0.6338, 0.4164], ["Ge", 0.6191, 0.3769, 0.4126], ["Ge", 0.8651, 0.1402, 0.4143], ["Ge", 0.6207, 0.8688, 0.4143], ["Ge", 0.8654, 0.6243, 0.4176], ["Ge", 0.9971, 0.2486, 0.3669], ["Ge", 0.2479, 0.9985, 0.3667], ["Ge", 0.9988, 0.7482, 0.3709], ["Ge", 0.2454, 0.5001, 0.3714], ["Ge", 0.4973, 0.2476, 0.3685], ["Ge", 0.7501, 0.0005, 0.3701], ["Ge", 0.4962, 0.7476, 0.3677], ["Ge", 0.7483, 0.5, 0.368], ["Ge", 0.125, 0.125, 0.3216], ["Ge", 0.375, 0.375, 0.3216], ["Ge", 0.125, 0.625, 0.3216], ["Ge", 0.375, 0.875, 0.3216], ["Ge", 0.625, 0.125, 0.3216], ["Ge", 0.875, 0.375, 0.3216], ["Ge", 0.625, 0.625, 0.3216], ["Ge", 0.875, 0.875, 0.3216], ["Ge", 0.0, 0.0, 0.2757], ["Ge", 0.25, 0.25, 0.2757], ["Ge", 0.0, 0.5, 0.2757], ["Ge", 0.25, 0.75, 0.2757], ["Ge", 0.5, 0.0, 0.2757], ["Ge", 0.75, 0.25, 0.2757], ["Ge", 0.5, 0.5, 0.2757], ["Ge", 0.75, 0.75, 0.2757], ["Ge", 0.125, 0.375, 0.2297], ["Ge", 0.375, 0.125, 0.2297], ["Ge", 0.125, 0.875, 0.2297], ["Ge", 0.375, 0.625, 0.2297], ["Ge", 0.625, 0.375, 0.2297], ["Ge", 0.875, 0.125, 0.2297], ["Ge", 0.625, 0.875, 0.2297], ["Ge", 0.875, 0.625, 0.2297], ["Ge", 0.0, 0.25, 0.1838], ["Ge", 0.25, 0.0, 0.1838], ["Ge", 0.0, 0.75, 0.1838], ["Ge", 0.25, 0.5, 0.1838], ["Ge", 0.5, 0.25, 0.1838], ["Ge", 0.75, 0.0, 0.1838], ["Ge", 0.5, 0.75, 0.1838], ["Ge", 0.75, 0.5, 0.1838], ["Ge", 0.125, 0.125, 0.1378], ["Ge", 0.375, 0.375, 0.1378], ["Ge", 0.125, 0.625, 0.1378], ["Ge", 0.375, 0.875, 0.1378], ["Ge", 0.625, 0.125, 0.1378], ["Ge", 0.875, 0.375, 0.1378], ["Ge", 0.625, 0.625, 0.1378], ["Ge", 0.875, 0.875, 0.1378], ["Ge", 0.008, 0.9938, 0.0902], ["Ge", 0.2596, 0.245, 0.0953], ["Ge", 0.9942, 0.5065, 0.0943], ["Ge", 0.2664, 0.7439, 0.0891], ["Ge", 0.499, 0.999, 0.089], ["Ge", 0.7521, 0.2453, 0.0934], ["Ge", 0.5053, 0.498, 0.0878], ["Ge", 0.752, 0.7447, 0.0892], ["Ge", 0.135, 0.3828, 0.0598], ["Ge", 0.3874, 0.1414, 0.044], ["Ge", 0.1547, 0.8867, 0.043], ["Ge", 0.4053, 0.6385, 0.0374], ["Ge", 0.6437, 0.3668, 0.0437], ["Ge", 0.877, 0.1236, 0.0486], ["Ge", 0.6224, 0.8667, 0.0432], ["Ge", 0.8855, 0.6247, 0.0407], ["Ge", 0.0155, 0.257, 0.0158], ["Ge", 0.2358, 0.063, 0.9955], ["Ge", 0.0482, 0.7382, 0.0019], ["Ge", 0.245, 0.5094, 0.0106], ["Ge", 0.529, 0.2458, 0.9916], ["Ge", 0.7779, 0.9744, 0.0043], ["Ge", 0.5783, 0.7477, 0.9738], ["Ge", 0.7993, 0.4559, 0.9969], ["O", 0.7467, 0.5388, 0.568], ["O", 0.2218, 0.5035, 0.5597], ["O", 0.1998, 0.8624, 0.7395], ["O", 0.5247, 0.8527, 0.9333], ["O", 0.4835, 0.506, 0.7013], ["O", 0.5389, 0.7202, 0.6625], ["Hf", 0.2919, 0.9984, 0.7045], ["O", 0.2864, 0.9307, 0.8112], ["O", 0.5973, 0.0947, 0.7969], ["O", 0.1594, 0.3795, 0.8209], ["O", 0.5199, 0.8286, 0.8466], ["Zr", 0.0644, 0.4581, 0.9333], ["O", 0.4511, 0.4636, 0.5111], ["O", 0.1829, 0.7131, 0.5017], ["O", 0.2792, 0.9502, 0.578], ["O", 0.6817, 0.7521, 0.7307], ["O", 0.056, 0.2132, 0.782], ["O", 0.8763, 0.2033, 0.8387], ["O", 0.2674, 0.2813, 0.6037], ["Zr", 0.9422, 0.258, 0.7354], ["O", 0.7409, 0.6058, 0.6535], ["Zr", 0.9229, 0.565, 0.7533], ["O", 0.2751, 0.7732, 0.9147], ["O", 0.5132, 0.6315, 0.941], ["O", 0.9462, 0.9455, 0.502], ["O", 0.9506, 0.9967, 0.796], ["O", 0.7573, 0.9517, 0.9461], ["O", 0.2486, 0.3542, 0.7122], ["O", 0.7223, 0.4586, 0.9477], ["O", 0.588, 0.3122, 0.7772], ["Hf", 0.5008, 0.2354, 0.8319], ["O", 0.2168, 0.8696, 0.6607], ["Hf", 0.0316, 0.2757, 0.8497], ["O", 0.0314, 0.6463, 0.8337], ["Zr", 0.5968, 0.0165, 0.9121], ["Hf", 0.8579, 0.8005, 0.9387], ["O", 0.0085, 0.8131, 0.654], ["Hf", 0.2323, 0.2803, 0.7699], ["O", 0.219, 0.7294, 0.5949], ["O", 0.4461, 0.5506, 0.8729], ["Hf", 0.1153, 0.6355, 0.5538], ["Hf", 0.3306, 0.3771, 0.5518], ["O", 0.1133, 0.1628, 0.9866], ["O", 0.8538, 0.3733, 0.4916], ["Hf", 0.1274, 0.0306, 0.8044], ["O", 0.962, 0.6129, 0.9209], ["Zr", 0.3203, 0.5091, 0.7211], ["O", 0.7812, 0.1835, 0.7508], ["Hf", 0.7851, 0.0782, 0.8114], ["O", 0.2719, 0.1182, 0.6585], ["Zr", 0.6087, 0.4308, 0.5536], ["O", 0.4247, 0.911, 0.6672], ["Hf", 0.901, 0.6806, 0.6335], ["O", 0.504, 0.0794, 0.5913], ["O", 0.3088, 0.1076, 0.9465], ["O", 0.761, 0.1357, 0.4961], ["Zr", 0.63, 0.6759, 0.6046], ["O", 0.241, 0.4045, 0.9666], ["O", 0.3691, 0.1926, 0.7947], ["O", 0.7374, 0.7867, 0.5133], ["O", 0.1368, 0.13, 0.8534], ["O", 0.2915, 0.6763, 0.8375], ["O", 0.596, 0.1276, 0.9631], ["Hf", 0.5864, 0.477, 0.9074], ["O", 0.8158, 0.6692, 0.7993], ["Hf", 0.2943, 0.4876, 0.843], ["O", 0.4878, 0.3126, 0.5821], ["Zr", 0.9196, 0.8195, 0.8117], ["Hf", 0.5983, 0.1609, 0.7323], ["O", 0.0148, 0.2127, 0.6814], ["O", 0.611, 0.3574, 0.8591], ["O", 0.0114, 0.7514, 0.7587], ["Zr", 0.6424, 0.7487, 0.7987], ["O", 0.7426, 0.3055, 0.5727], ["O", 0.8655, 0.78, 0.8748], ["Hf", 0.4176, 0.1965, 0.6292], ["O", 0.716, 0.0491, 0.8702], ["O", 0.3471, 0.4443, 0.783], ["O", 0.753, 0.0191, 0.5697], ["O", 0.8937, 0.8673, 0.0023], ["Hf", 0.1208, 0.7381, 0.6991], ["O", 0.5127, 0.2246, 0.6809], ["Hf", 0.297, 0.2733, 0.9259], ["O", 0.7796, 0.7832, 0.6016], ["Zr", 0.4341, 0.9435, 0.5558], ["O", 0.365, 0.3269, 0.8693], ["O", 0.5871, 0.5845, 0.78], ["O", 0.9743, 0.6193, 0.6918], ["O", 0.7271, 0.7072, 0.9613], ["O", 0.277, 0.6498, 0.6764], ["O", 0.8585, 0.4509, 0.81], ["Hf", 0.4253, 0.7265, 0.89], ["O", 0.7627, 0.4902, 0.7362], ["Hf", 0.4526, 0.9719, 0.8067], ["O", 0.0016, 0.3133, 0.5909], ["O", 0.5036, 0.8337, 0.7672], ["Hf", 0.8919, 0.4219, 0.5627], ["O", 0.9784, 0.5618, 0.5965], ["O", 0.0597, 0.0572, 0.6034], ["O", 0.1274, 0.5964, 0.9847], ["Hf", 0.8431, 0.8841, 0.5487], ["O", 0.1159, 0.1146, 0.4801], ["O", 0.4743, 0.3353, 0.9473], ["Zr", 0.1895, 0.7576, 0.7938], ["O", 0.5304, 0.0426, 0.5091], ["O", 0.1814, 0.5448, 0.8943], ["O", 0.4757, 0.0795, 0.8664], ["Hf", 0.6815, 0.4485, 0.8022], ["Hf", 0.6591, 0.1519, 0.5487], ["O", 0.9532, 0.4157, 0.8842], ["O", 0.3776, 0.8824, 0.4873], ["O", 0.6167, 0.3005, 0.5043], ["Hf", 0.1052, 0.2101, 0.626], ["Zr", 0.633, 0.5904, 0.7077], ["O", 0.9984, 0.7924, 0.57], ["O", 0.1288, 0.3015, 0.908], ["O", 0.9403, 0.3708, 0.981], ["O", 0.043, 0.802, 0.9467], ["O", 0.6179, 0.6019, 0.4827], ["Zr", 0.565, 0.8812, 0.7067], ["O", 0.2782, 0.2721, 0.5069], ["O", 0.0914, 0.8571, 0.8398], ["O", 0.4876, 0.7968, 0.5848], ["O", 0.7521, 0.8925, 0.8027], ["O", 0.5203, 0.5492, 0.5905], ["Zr", 0.12, 0.7176, 0.8924], ["Zr", 0.8795, 0.5715, 0.8612], ["O", 0.0032, 0.4168, 0.741], ["O", 0.6937, 0.565, 0.8629], ["O", 0.2089, 0.0988, 0.7492], ["O", 0.1949, 0.6218, 0.7512], ["Zr", 0.1179, 0.8943, 0.6043], ["Hf", 0.3594, 0.7648, 0.636], ["O", 0.4497, 0.0287, 0.7381], ["O", 0.9978, 0.5212, 0.5166], ["O", 0.6651, 0.0177, 0.7035]]}, "structure_after_r2scan": {"lattice_angstrom": [[11.361, 0.0, 0.0], [0.0, 11.361, 0.0], [0.0, 0.0, 30.907]], "sites_fractional": [["Ge", 0.0023, 0.0243, 0.4574], ["Ge", 0.2153, 0.2212, 0.4579], ["Ge", 0.9598, 0.4695, 0.4619], ["Ge", 0.2598, 0.7808, 0.4602], ["Ge", 0.478, 0.9846, 0.4569], ["Ge", 0.7406, 0.2667, 0.4654], ["Ge", 0.5025, 0.5125, 0.4583], ["Ge", 0.7114, 0.721, 0.4592], ["Ge", 0.1121, 0.3711, 0.4158], ["Ge", 0.3655, 0.1245, 0.4131], ["Ge", 0.1188, 0.8849, 0.4141], ["Ge", 0.3669, 0.6332, 0.4161], ["Ge", 0.6176, 0.3752, 0.4132], ["Ge", 0.8657, 0.1412, 0.4142], ["Ge", 0.6189, 0.8709, 0.4131], ["Ge", 0.866, 0.6217, 0.4163], ["Ge", 0.9969, 0.2475, 0.3661], ["Ge", 0.2471, 0.9978, 0.3661], ["Ge", 0.9992, 0.7476, 0.3697], ["Ge", 0.245, 0.4996, 0.3703], ["Ge", 0.497, 0.2476, 0.3677], ["Ge", 0.7514, 0.0019, 0.3691], ["Ge", 0.4954, 0.7474, 0.3669], ["Ge", 0.746, 0.4978, 0.3673], ["Ge", 0.125, 0.125, 0.3216], ["Ge", 0.375, 0.375, 0.3216], ["Ge", 0.125, 0.625, 0.3216], ["Ge", 0.375, 0.875, 0.3216], ["Ge", 0.625, 0.125, 0.3216], ["Ge", 0.875, 0.375, 0.3216], ["Ge", 0.625, 0.625, 0.3216], ["Ge", 0.875, 0.875, 0.3216], ["Ge", 0.0, 0.0, 0.2757], ["Ge", 0.25, 0.25, 0.2757], ["Ge", 0.0, 0.5, 0.2757], ["Ge", 0.25, 0.75, 0.2757], ["Ge", 0.5, 0.0, 0.2757], ["Ge", 0.75, 0.25, 0.2757], ["Ge", 0.5, 0.5, 0.2757], ["Ge", 0.75, 0.75, 0.2757], ["Ge", 0.125, 0.375, 0.2297], ["Ge", 0.375, 0.125, 0.2297], ["Ge", 0.125, 0.875, 0.2297], ["Ge", 0.375, 0.625, 0.2297], ["Ge", 0.625, 0.375, 0.2297], ["Ge", 0.875, 0.125, 0.2297], ["Ge", 0.625, 0.875, 0.2297], ["Ge", 0.875, 0.625, 0.2297], ["Ge", 0.0, 0.25, 0.1838], ["Ge", 0.25, 0.0, 0.1838], ["Ge", 0.0, 0.75, 0.1838], ["Ge", 0.25, 0.5, 0.1838], ["Ge", 0.5, 0.25, 0.1838], ["Ge", 0.75, 0.0, 0.1838], ["Ge", 0.5, 0.75, 0.1838], ["Ge", 0.75, 0.5, 0.1838], ["Ge", 0.125, 0.125, 0.1378], ["Ge", 0.375, 0.375, 0.1378], ["Ge", 0.125, 0.625, 0.1378], ["Ge", 0.375, 0.875, 0.1378], ["Ge", 0.625, 0.125, 0.1378], ["Ge", 0.875, 0.375, 0.1378], ["Ge", 0.625, 0.625, 0.1378], ["Ge", 0.875, 0.875, 0.1378], ["Ge", 0.0059, 0.9956, 0.0903], ["Ge", 0.2562, 0.2486, 0.0952], ["Ge", 0.9922, 0.5082, 0.0944], ["Ge", 0.2638, 0.7485, 0.0885], ["Ge", 0.496, 0.0016, 0.0893], ["Ge", 0.7495, 0.2467, 0.0934], ["Ge", 0.5027, 0.4999, 0.0882], ["Ge", 0.7494, 0.747, 0.0889], ["Ge", 0.1312, 0.3853, 0.0586], ["Ge", 0.3834, 0.1451, 0.0437], ["Ge", 0.1496, 0.8891, 0.0421], ["Ge", 0.4011, 0.6384, 0.0367], ["Ge", 0.64, 0.3701, 0.0436], ["Ge", 0.874, 0.1257, 0.0483], ["Ge", 0.6181, 0.8704, 0.0432], ["Ge", 0.8829, 0.6273, 0.0404], ["Ge", 0.0099, 0.2601, 0.0159], ["Ge", 0.2303, 0.0692, 0.9957], ["Ge", 0.0415, 0.7415, 0.0019], ["Ge", 0.2385, 0.5132, 0.0099], ["Ge", 0.5236, 0.2511, 0.9916], ["Ge", 0.7739, 0.9748, 0.0054], ["Ge", 0.5654, 0.7482, 0.9758], ["Ge", 0.7929, 0.4619, 0.9967], ["O", 0.7451, 0.5336, 0.5671], ["O", 0.2211, 0.5046, 0.5581], ["O", 0.1874, 0.8647, 0.7396], ["O", 0.5152, 0.8527, 0.9342], ["O", 0.4713, 0.5071, 0.7016], ["O", 0.528, 0.72, 0.6625], ["Hf", 0.2814, 0.9999, 0.7047], ["O", 0.2761, 0.9323, 0.811], ["O", 0.587, 0.0949, 0.7971], ["O", 0.1486, 0.3788, 0.8209], ["O", 0.5087, 0.8273, 0.847], ["Zr", 0.0557, 0.4592, 0.9336], ["O", 0.4532, 0.4651, 0.5102], ["O", 0.1811, 0.7133, 0.5013], ["O", 0.2802, 0.9374, 0.5816], ["O", 0.6691, 0.7517, 0.7313], ["O", 0.0446, 0.2136, 0.7819], ["O", 0.8646, 0.2025, 0.8389], ["O", 0.2649, 0.2808, 0.6022], ["Zr", 0.933, 0.254, 0.734], ["O", 0.7312, 0.6056, 0.6539], ["Zr", 0.913, 0.5644, 0.7532], ["O", 0.2649, 0.7711, 0.9147], ["O", 0.5058, 0.6318, 0.941], ["O", 0.9449, 0.9505, 0.5018], ["O", 0.9389, 0.9956, 0.7963], ["O", 0.7489, 0.9543, 0.9472], ["O", 0.2364, 0.3552, 0.7116], ["O", 0.715, 0.4592, 0.9476], ["O", 0.5795, 0.3123, 0.7773], ["Hf", 0.4911, 0.2363, 0.832], ["O", 0.2039, 0.8716, 0.6611], ["Hf", 0.0199, 0.2764, 0.8497], ["O", 0.0198, 0.647, 0.834], ["Zr", 0.5873, 0.0171, 0.913], ["Hf", 0.8462, 0.8014, 0.9396], ["O", 0.9979, 0.8089, 0.6518], ["Hf", 0.2213, 0.2821, 0.7695], ["O", 0.2078, 0.7261, 0.5957], ["O", 0.4345, 0.5507, 0.8736], ["Hf", 0.1105, 0.6337, 0.5526], ["Hf", 0.33, 0.3783, 0.5508], ["O", 0.1075, 0.167, 0.9859], ["O", 0.8545, 0.3696, 0.4899], ["Hf", 0.1156, 0.031, 0.8044], ["O", 0.9523, 0.612, 0.9215], ["Zr", 0.3074, 0.5109, 0.7203], ["O", 0.7716, 0.1821, 0.7505], ["Hf", 0.7741, 0.0771, 0.8116], ["O", 0.2666, 0.1196, 0.6583], ["Zr", 0.6078, 0.4259, 0.5533], ["O", 0.4136, 0.912, 0.6679], ["Hf", 0.8917, 0.6744, 0.6325], ["O", 0.4978, 0.0755, 0.5904], ["O", 0.3026, 0.1107, 0.9464], ["O", 0.7537, 0.1312, 0.4941], ["Zr", 0.6206, 0.6744, 0.605], ["O", 0.2339, 0.4096, 0.9653], ["O", 0.3605, 0.1975, 0.794], ["O", 0.7387, 0.79, 0.5087], ["O", 0.122, 0.1284, 0.8538], ["O", 0.2815, 0.6769, 0.8366], ["O", 0.5865, 0.1328, 0.9623], ["Hf", 0.5759, 0.4779, 0.9083], ["O", 0.8048, 0.6687, 0.7996], ["Hf", 0.2836, 0.4892, 0.8429], ["O", 0.486, 0.3086, 0.5814], ["Zr", 0.9078, 0.8185, 0.812], ["Hf", 0.5885, 0.1606, 0.7324], ["O", 0.0102, 0.2101, 0.6806], ["O", 0.5987, 0.3604, 0.859], ["O", 0.9998, 0.7522, 0.7588], ["Zr", 0.6305, 0.7482, 0.7993], ["O", 0.7424, 0.3012, 0.5715], ["O", 0.8568, 0.7809, 0.8758], ["Hf", 0.4131, 0.1942, 0.6279], ["O", 0.705, 0.0458, 0.8703], ["O", 0.3327, 0.4474, 0.7824], ["O", 0.7469, 0.0155, 0.5683], ["O", 0.8887, 0.868, 0.0023], ["Hf", 0.1093, 0.7397, 0.699], ["O", 0.5081, 0.2228, 0.6796], ["Hf", 0.2879, 0.2763, 0.9258], ["O", 0.7731, 0.7756, 0.5985], ["Zr", 0.4306, 0.9397, 0.5549], ["O", 0.3545, 0.3282, 0.8691], ["O", 0.5759, 0.5841, 0.7801], ["O", 0.9642, 0.6189, 0.6917], ["O", 0.7156, 0.7101, 0.9639], ["O", 0.2667, 0.6541, 0.6763], ["O", 0.8488, 0.4514, 0.8106], ["Hf", 0.416, 0.7263, 0.8908], ["O", 0.7518, 0.4923, 0.7367], ["Hf", 0.4424, 0.9723, 0.8074], ["O", 0.0008, 0.3125, 0.5899], ["O", 0.4924, 0.8344, 0.7677], ["Hf", 0.89, 0.4187, 0.5607], ["O", 0.9737, 0.5594, 0.5953], ["O", 0.0597, 0.0572, 0.6024], ["O", 0.1219, 0.6012, 0.984], ["Hf", 0.8397, 0.8822, 0.5465], ["O", 0.117, 0.1152, 0.4793], ["O", 0.4673, 0.3408, 0.9475], ["Zr", 0.1786, 0.759, 0.7937], ["O", 0.5255, 0.0408, 0.508], ["O", 0.1692, 0.5464, 0.8931], ["O", 0.4668, 0.08, 0.8668], ["Hf", 0.6717, 0.4492, 0.8025], ["Hf", 0.6554, 0.1491, 0.5471], ["O", 0.944, 0.4157, 0.8846], ["O", 0.3736, 0.8813, 0.4861], ["O", 0.6161, 0.3005, 0.5034], ["Hf", 0.103, 0.21, 0.6255], ["Zr", 0.6215, 0.5907, 0.708], ["O", 0.9938, 0.7917, 0.5671], ["O", 0.1204, 0.3032, 0.9078], ["O", 0.933, 0.3749, 0.9815], ["O", 0.0326, 0.8023, 0.9466], ["O", 0.6196, 0.604, 0.4792], ["Zr", 0.5542, 0.8814, 0.7072], ["O", 0.278, 0.2753, 0.5055], ["O", 0.0808, 0.8576, 0.8393], ["O", 0.4819, 0.7938, 0.5846], ["O", 0.7404, 0.8912, 0.8031], ["O", 0.5168, 0.5446, 0.5898], ["Zr", 0.1085, 0.719, 0.8925], ["Zr", 0.8689, 0.5711, 0.8619], ["O", 0.9893, 0.4146, 0.7403], ["O", 0.6835, 0.5666, 0.8632], ["O", 0.1989, 0.1009, 0.7494], ["O", 0.1824, 0.6238, 0.7506], ["Zr", 0.1086, 0.8914, 0.6037], ["Hf", 0.3486, 0.7693, 0.6351], ["O", 0.439, 0.0298, 0.7383], ["O", 0.9968, 0.519, 0.5148], ["O", 0.655, 0.0164, 0.7044]]}, "definitions": "The barrier for holes is the channel's valence edge less the insulator's, and that for electrons is the insulator's conduction edge less the channel's. By our own rule, the glass's valence edge passes over one filled level for every 20 anions, which in oxides usually puts it 0.2 to 0.7 eV under the highest, and with nitrogen can put it further. Its conduction edge passes over up to as many empty levels that are spread over fewer than ten atoms.", "run_times": ["r²SCAN and HSE06 on the channel's crystal in our DFT code (8 atoms): 44 s on 16 vCPUs (Intel Xeon).", "melt, quench and vibrations of the glass with PET-MAD, 6 runs (99 atoms): 1,323 to 3,395 s each on 4 vCPUs (AMD EPYC, Intel Xeon).", "r²SCAN relaxation of the glass in our DFT code, 6 runs (99 atoms): 97 to 280 s each on 16 vCPUs (AMD EPYC, Intel Xeon).", "levels of the glass in our DFT code, once with HSE06 and twice with dielectric-dependent PBE0, 6 runs (99 atoms): 339 to 911 s each on 16 vCPUs (AMD EPYC, Intel Xeon).", "melt and quench of the insulator on the channel with PET-MAD, 10 runs (224 atoms): 1,032 to 2,137 s each on 16 vCPUs (AMD EPYC).", "r²SCAN relaxation of the stack in our DFT code, 10 runs (224 atoms): 216 to 838 s each on 16 vCPUs (AMD EPYC, Intel Xeon)."]}